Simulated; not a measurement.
{"formula": "Y3FeAl3Si2", "space_group": "P-62m", "property": "magnetic moments under pressure", "method": {"name": "r²SCAN, from cells of slightly less and more volume with the shape and atoms relaxed, at 0 K", "program": "dft", "known_error": "In our tests of r²SCAN on three strongly magnetic metals, the net moment's fall with pressure was within 12% of the measured one in two of them, but three times too small in YFe₂, and in 29 crystals whose d ln m/d ln V was 1 or more, another meta-GGA found no magnetic order in half, and typically differed by a factor of two in the rest."}, "notes": ["The remaining notes are on the crystal's structure and ground state.", "r²SCAN puts the magnetic metals Cr, Fe and Co too low in energy beside many of their compounds, so one that has been made can seem unstable, most of all where that element is among its competing phases.", "r²SCAN can give a metal moments that are too large, or that the real one lacks, and can choose the wrong order."], "caution": "Some of these results are doubtful; see the notes after them.", "structure": {"cell": {"a": 6.89, "c": 4.185}, "sites": [["Y", "3f", 0.4126, 0, 0], ["Fe", "1a", 0, 0, 0], ["Al", "3g", 0.7705, 0, 0.5], ["Si", "2d", "1/3", "2/3", 0.5]], "relaxed_in": "r²SCAN", "starting_structure": "a calculated one from the Alexandria database"}, "values": {"log_moment_slope_with_log_volume": 1.27, "hydrostatic_bulk_modulus_GPa": 92.9}, "ground_state": {"method": "r²SCAN", "program": "dft", "energy_above_hull_meV_per_atom": 6, "magnetic_order": "antiferromagnetic"}, "notes_on_the_results": {"notes": ["With 2% less and more volume (steps of 0.02 in ln V), and the shape and atoms relaxed, in the same magnetic order, the pressure changes by +1.93 and −1.78 GPa, which is a bulk modulus of 92.9 GPa. Each 1% of volume changes a by 0.38% and c by 0.24%.", "The integral of the spin density's size, which is 0.34 μB per atom, changes by −2.60% when squeezed and by +2.49% when stretched, so d ln m/d ln V is 1.27.", "Its elastic constants didn't settle whether the structure is mechanically stable, and these results are for it with its symmetry kept."]}, "run_times": {"this_property": ["r²SCAN relaxation in a fixed cell, 5 runs (18 atoms, 294 k-points, spin-polarised): from 21 s (2 steps) to 29 s (3 steps) on 16 vCPUs (AMD EPYC), summing to 2.1 min."]}}